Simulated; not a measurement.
{"formula": "Tl2Cd2(SO4)3", "space_group": "P2_13", "property": "the elastic constants, and the bulk, shear and Young's moduli, in a hybrid", "method": {"name": "small strains in a hybrid, starting from the crystal as relaxed in r²SCANh", "program": "dft", "run_in": "r²SCANh", "in_general": "The crystal is strained slightly along each independent direction, in the hybrid that relaxed it and its own magnetic order. Each cell's atoms are relaxed on a coarse k-mesh, and r²SCAN's change of stress on a fine one corrects for that, except in a magnetic or correlated insulator, or where a strain nearly closes r²SCAN's gap. The moduli are Hill's means at 0 K. The DFT code relaxes the crystal and each strained cell's atoms, and gives the stresses. Our own scripts combine them and fit the constants."}, "structure": {"cell": {"a": 10.399}, "sites": [["Tl", "4a", 0.0536, 0.0536, 0.0536], ["Tl", "4a", 0.8191, 0.8191, 0.8191], ["Cd", "4a", 0.3314, 0.3314, 0.3314], ["Cd", "4a", 0.5876, 0.5876, 0.5876], ["S", "12b", 0.0135, 0.2248, 0.3758], ["O", "12b", 0.0032, 0.5918, 0.1722], ["O", "12b", 0.0094, 0.0671, 0.7458], ["O", "12b", 0.0282, 0.8154, 0.2242], ["O", "12b", 0.0888, 0.8513, 0.747]], "relaxed_in": "r²SCANh", "starting_structure": "a measured one from the Crystallography Open Database"}, "values": {"bulk_modulus_in_GPa": null, "shear_modulus_in_GPa": null, "Young's_modulus_in_GPa": null}, "notes_on_the_results": {"notes": ["There are no elastic constants in r²SCANh. The strained cells are first relaxed in r²SCAN, from r²SCANh's structure. There a strain of about 1% moves atoms by up to 0.64 Å, too far for the stresses to be taken as linear in it. So in that functional, and at that lattice, the crystal is very soft along that motion, or unstable. Atoms of the site O1 move furthest, one of them roughly along a, under the strain ε₂ = +1%, ε₅ = −1.5%."]}, "run_times": {"this_calculation": ["r²SCAN relaxation in a fixed cell for the elastic constants, 2 runs (76 atoms, 3×3×3 k-mesh): 4.6 min (9 steps) and 27 min (30 steps) on 16 vCPUs.", "r²SCAN relaxation in a fixed cell for the elastic constants, unconverged (76 atoms, 3×3×3 k-mesh, 30 steps): 22 min on 16 vCPUs (AMD EPYC).", "r²SCAN single point for the elastic constants (76 atoms, 3×3×3 k-mesh): 60 s on 16 vCPUs (AMD EPYC).", "Together these used 14 vCPU-hours."]}}